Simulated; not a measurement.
{"formula": "Zr8NS2", "space_group": "C2/m", "property": "electric field gradients and quadrupole couplings", "method": {"name": "r²SCAN", "program": "dft", "known_error": "In our tests on 74 crystals, 83 quadrupole couplings of various elements lay typically 10% from the measured ones, and within 25% four times in five, though small ones can be far off."}, "notes": ["The gradients are for atoms at rest. Vzz is the tensor's principal value of largest size. A coupling is the size of eQVzz/h, for the isotope's tabulated quadrupole moment Q (Stone, IAEA, INDC(NDS)-0833, 2021). A site's number counts its element's sites in the structure's order."], "caution": "Some of these results are doubtful; see the notes after them.", "structure": {"cell": {"a": 15.055, "b": 3.33, "c": 8.396, "beta": 99.21}, "sites": [["Zr", "4i", 0.0918, 0, 0.5443], ["Zr", "4i", 0.1543, 0, 0.0151], ["Zr", "4i", 0.2865, 0, 0.6745], ["Zr", "4i", 0.4883, 0, 0.8125], ["N", "2a", 0, 0, 0], ["S", "4i", 0.33, 0, 0.2219]], "relaxed_in": "r²SCAN", "starting_structure": "a calculated one from the Alexandria database"}, "values": {"sites": {"Zr1": {"Vzz_1e21_V_per_m2": 8.4, "asymmetry": 0.31, "isotope": "91Zr", "quadrupole_coupling_size_MHz": 35.8, "highest_NQR_line_MHz": 10.5}, "Zr2": {"Vzz_1e21_V_per_m2": 5.69, "asymmetry": 0.1, "isotope": "91Zr", "quadrupole_coupling_size_MHz": 24.2, "highest_NQR_line_MHz": 7.24}, "Zr3": {"Vzz_1e21_V_per_m2": 2.9, "asymmetry": 0.98, "isotope": "91Zr", "quadrupole_coupling_size_MHz": 12.3, "highest_NQR_line_MHz": 3.27}, "Zr4": {"Vzz_1e21_V_per_m2": 8.73, "asymmetry": 0.61, "isotope": "91Zr", "quadrupole_coupling_size_MHz": 37.1, "highest_NQR_line_MHz": 10.5}, "N": {"Vzz_1e21_V_per_m2": 0.84, "asymmetry": 0.24, "Vzz_axis": "at 73° to its shortest bond (to Zr)", "isotope": "14N", "quadrupole_coupling_size_MHz": 0.417, "highest_NQR_line_MHz": 0.338}, "S": {"Vzz_1e21_V_per_m2": -2.81, "asymmetry": 0.96, "isotope": "33S", "quadrupole_coupling_size_MHz": 4.71, "highest_NQR_line_MHz": 2.7}}}, "ground_state": {"method": "r²SCAN", "program": "dft", "energy_above_hull_meV_per_atom": 67, "magnetic_order": "none"}, "notes_on_the_results": {"notes": ["By Löwdin's projections, N's p orbital along the axis of Vzz holds 1.38 electrons, and the two across it 1.40 each on average. These counts move charge from anions to cations, so they compare only between sites with like neighbours, and to about 0.03 electron. In our tests an imbalance of under 0.2 electron followed the gradient poorly.", "At Zr1, Zr2, Zr3, Zr4 and S, a coarser mesh of k-points may change the gradient by up to a quarter, or by 0.04 × 10²¹ V/m² where it is small.", "Where the asymmetry is near 1, Vzz's sign and axis say little."]}, "run_times": {"this_property": ["r²SCAN single point with electric field gradients, 2 runs (11 atoms): 13 s (450 k-points) and 28 s (960 k-points) on 16 vCPUs (Intel Xeon).", "r²SCAN single point (11 atoms, 450 k-points): 22 s on 16 vCPUs (Intel Xeon).", "Together these used 17 vCPU-minutes."]}}